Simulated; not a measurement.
{"formula": "C16H15FO4", "space_group": "P-1", "property": "relaxed structure and formation energy", "method": {"name": "r²SCAN+rVV10", "program": "dft", "known_error": "On molecular and organic crystals with hydrogen in our tests, none with a Hubbard U, it put 14 formation energies 0.1 eV per atom below their measured enthalpies, and made volumes 5% too small, on average. Its competing phases and elements may have used any of our builds. Put on one zero, their energies agreed within 0.13 meV per atom in nine of ten, but about one magnetic run in fifty ended in another state."}, "notes": ["The hull is built from a list of measured and predicted phases of these elements, in the same method. Most of those were relaxed by a learned potential and then loosely by DFT, which in a few left the potential's cell as it was.", "The formation energy leaves out zero-point energy, which matters with so much hydrogen.", "The cohesive energy is relative to free atoms, and not to free molecules.", "An organic compound can lie far above the hull and still keep, since its bonds change only over high barriers.", "The groups are judged by their atoms' distances, and leave out bonds to metals.", "A label such as C1 counts that element's sites, in the structure's order.", "The formation energy is relative to graphite, H₂ molecules, O₂ molecules and F₂ molecules.", "Our list of phases has no other structure of this formula, so none was compared.", "In a crystal of molecules, the gap in r²SCAN+rVV10 was typically 35 to 45% narrower than by G₀W₀ in our tests."], "structure": {"cell": {"a": 5.535, "b": 10.033, "c": 11.699, "alpha": 101.52, "beta": 89.64, "gamma": 90.93}, "sites": [["C", "2i", 0.0061, 0.2643, 0.048], ["C", "2i", 0.0229, 0.7996, 0.3139], ["C", "2i", 0.0118, 0.1795, 0.1302], ["C", "2i", 0.0422, 0.6461, 0.2717], ["C", "2i", 0.0345, 0.4301, 0.6331], ["C", "2i", 0.1737, 0.9241, 0.8734], ["C", "2i", 0.1833, 0.3632, 0.0477], ["C", "2i", 0.2059, 0.1931, 0.2087], ["C", "2i", 0.2119, 0.9286, 0.6601], ["C", "2i", 0.2296, 0.1611, 0.6419], ["C", "2i", 0.2494, 0.9842, 0.7851], ["C", "2i", 0.2901, 0.3915, 0.5906], ["C", "2i", 0.3134, 0.2378, 0.5499], ["C", "2i", 0.3697, 0.373, 0.1273], ["C", "2i", 0.3865, 0.2897, 0.2081], ["C", "2i", 0.4075, 0.1062, 0.8131], ["H", "2i", 0.075, 0.8532, 0.2446], ["H", "2i", 0.0907, 0.5963, 0.4404], ["H", "2i", 0.0247, 0.5401, 0.6653], ["H", "2i", 0.0728, 0.3865, 0.8048], ["H", "2i", 0.1411, 0.7473, 0.0142], ["H", "2i", 0.1445, 0.8341, 0.3875], ["H", "2i", 0.1828, 0.4306, 0.9863], ["H", "2i", 0.2282, 0.6237, 0.2437], ["H", "2i", 0.219, 0.1242, 0.2688], ["H", "2i", 0.1969, 0.2033, 0.4744], ["H", "2i", 0.2577, 0.9618, 0.9578], ["H", "2i", 0.339, 0.4403, 0.518], ["H", "2i", 0.4196, 0.4279, 0.6606], ["H", "2i", 0.4988, 0.2095, 0.525], ["H", "2i", 0.5392, 0.2993, 0.2669], ["O", "2i", 0.1865, 0.8088, 0.6173], ["O", "2i", 0.2365, 0.0185, 0.5889], ["O", "2i", 0.4054, 0.1886, 0.735], ["O", "2i", 0.4616, 0.8658, 0.1026], ["F", "2i", 0.4551, 0.533, 0.8747]], "relaxed_in": "r²SCAN+rVV10", "before_relaxation": {"source": "a measured one from the Crystallography Open Database", "space_group": "P-1", "cell": {"a": 5.669, "b": 10.13, "c": 12.16, "alpha": 100.68, "beta": 90.73, "gamma": 91.2}, "sites": [["C", "2i", 0.0029, 0.2594, 0.0495], ["C", "2i", 0.0056, 0.8037, 0.3132], ["C", "2i", 0.0075, 0.1814, 0.1324], ["C", "2i", 0.0155, 0.6521, 0.276], ["C", "2i", 0.059, 0.4205, 0.6311], ["C", "2i", 0.1751, 0.9233, 0.8692], ["C", "2i", 0.1757, 0.3571, 0.0462], ["C", "2i", 0.1937, 0.2008, 0.2102], ["C", "2i", 0.2166, 0.9227, 0.6634], ["C", "2i", 0.2356, 0.1535, 0.6436], ["C", "2i", 0.2558, 0.9779, 0.7841], ["C", "2i", 0.3031, 0.3794, 0.5902], ["C", "2i", 0.3168, 0.2276, 0.5536], ["C", "2i", 0.3539, 0.373, 0.1251], ["C", "2i", 0.3686, 0.297, 0.2066], ["C", "2i", 0.4139, 0.0991, 0.8094], ["H", "2i", 0.0431, 0.847, 0.2506], ["H", "2i", 0.0536, 0.6003, 0.4308], ["H", "2i", 0.059, 0.5168, 0.6584], ["H", "2i", 0.0879, 0.3758, 0.7887], ["H", "2i", 0.1176, 0.7543, 0.0043], ["H", "2i", 0.1233, 0.8329, 0.3718], ["H", "2i", 0.1711, 0.4106, 0.9918], ["H", "2i", 0.1749, 0.6277, 0.254], ["H", "2i", 0.2004, 0.1483, 0.2653], ["H", "2i", 0.2194, 0.1992, 0.4869], ["H", "2i", 0.2448, 0.9565, 0.9387], ["H", "2i", 0.3421, 0.4226, 0.5277], ["H", "2i", 0.4182, 0.4098, 0.6497], ["H", "2i", 0.4783, 0.2043, 0.5348], ["H", "2i", 0.4931, 0.3097, 0.2583], ["O", "2i", 0.1913, 0.8055, 0.6236], ["O", "2i", 0.2332, 0.0123, 0.5945], ["O", "2i", 0.4135, 0.1785, 0.7317], ["O", "2i", 0.4587, 0.8726, 0.11], ["F", "2i", 0.4758, 0.5326, 0.8784]]}}, "values": {"formation_energy_eV_per_atom": -0.305, "energy_above_hull_meV_per_atom": 205, "cohesive_energy_eV_per_atom": 5.05, "band_gap_eV": 2.57, "gap_is_direct": true, "least_direct_gap_eV": 2.57, "density_g_per_cm3": 1.51, "volume_Å3_per_atom": 8.84, "magnetic_order": "none", "covalent_groups_of_non_metals_per_formula_unit": {"C16H15FO4": 1}, "dimensions_of_bonding": 0, "is_polar": false, "nearest_neighbours_Å": {"C–H": 1.08, "C–O": 1.21, "C–F": 1.35, "C–C": 1.36}, "neighbours": {"C1, C6, C7, C8 and C15": "1 H at 1.08 to 1.09 Å and 2 C at 1.36 to 1.44 Å (C–C–C 118 to 128°)", "C2, C4, C5, C12 and C13": "2 H at 1.09 to 1.10 Å (107 to 108° apart) and 2 C at 1.51 to 1.53 Å (C–C–C 111 to 112°)", "C3 and C11": "3 C at 1.36 to 1.48 Å", "C9 and C16": "2 O at 1.21 to 1.35 Å and 1 C at 1.47 to 1.48 Å", "C10": "2 O at 1.44 and 1.45 Å and 2 C at 1.51 and 1.52 Å", "C14": "1 F at 1.35 Å and 2 C at 1.38 and 1.39 Å", "H1, H2, H3, H4, H5, H6, H7, H8, H9, H10, H11, H12, H13, H14 and H15": "1 C at 1.08 to 1.10 Å", "O1 and O4": "1 C at 1.21 Å", "O2 and O3": "2 C at 1.35 to 1.45 Å (117 to 118° apart)", "F": "1 C at 1.35 Å"}, "lowest_mixture_of_other_formulas": [{"formula": "C", "share_of_atoms": 0.403}, {"formula": "H2O", "space_group": "R-3", "share_of_atoms": 0.25, "formation_energy_eV_per_atom": -1.067, "structure_is_from": "the Materials Project"}, {"formula": "CH4", "space_group": "I-43m", "share_of_atoms": 0.208, "formation_energy_eV_per_atom": -0.258, "structure_is_from": "the Materials Project"}, {"formula": "(H3O)F", "space_group": "Pnma", "share_of_atoms": 0.139, "formation_energy_eV_per_atom": -1.363, "structure_is_from": "the Materials Project"}], "energy_above_that_mixture_meV_per_atom": 205}, "measured": ["Measured at an unlisted temperature: a = 5.669 Å, b = 10.130 Å, c = 12.160 Å, α = 100.68°, β = 90.73° and γ = 91.20° (Zeng, Acta Crystallographica E, 2011; COD 2229006). The relaxed volume is 7.2% smaller. In the measured cell, the relaxed fractional coordinates put every atom but H within 0.18 Å of its measured place, and every H within 0.33 Å. A measured place of H is often rough, above all where it was found with X-rays, which hardly see H and put it too near the atom that it is bonded to."], "notes_on_the_results": {"notes": ["DFT reaches this structure both by itself and after a learned potential has taken the relaxation's first steps. No distortion of lower symmetry was looked for, except any that an order of spins or orbitals brings, so the crystal may be unstable against one.", "Its volume ends 7% smaller than in the measured structure from which it began. The calculation leaves out thermal and zero-point expansion.", "The strongest bonds, judged by their lengths, form separate C₁₆H₁₅O₄F groups, and the shortest contact between those is H–H at 2.17 Å. Between atoms other than H it is F–F at 3.18 Å.", "No moments survive from a start with parallel spins.", "The band gap is direct, at the zone-boundary point k = (0.5, −0.5, 0.5). The valence bands are as high at the zone-boundary point k = (0.5, 0, 0), to within 0.01 eV. The conduction bands are as low at the zone-boundary point k = (0.5, 0, 0.5), to within 0.01 eV. Here k is in the reciprocal axes of the conventional cell."]}, "run_times": {"relaxation_and_ground_state": ["The learned potential PET-MAD, first guess at the structure, which DFT may not use (72 atoms): 64 s on 4 vCPUs (AMD EPYC).", "r²SCAN+rVV10 single point, 2 runs (72 atoms, 16 k-points, spin-polarised): 15 to 30 s each on 16 vCPUs.", "r²SCAN+rVV10 relaxation, 3 runs (72 atoms): from 18 s (72 k-points, 2 steps) to 60 s (16 k-points, 14 steps) on 16 vCPUs, summing to 2.1 min.", "r²SCAN+rVV10 single point with band energies, 2 runs (72 atoms, 16 k-points): 33 s (bands at 62 k-points) and 35 s (bands at 80 k-points) on 16 vCPUs (Intel Xeon).", "Together these used 67 vCPU-minutes."]}}